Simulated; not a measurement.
{"formula": "CsPaCl14", "space_group": "P1", "property": "Bader charges", "method": {"name": "r²SCAN+rVV10, with Bader's analysis of the density", "program": "our DFT code", "known_error": "In our tests on over 100 crystals, our DFT code's and VASP's mean charges of an element differed by 0.01 e in the median, and by about 0.3 e at most, in perchlorates, where our DFT code's match a calculation with all the electrons."}, "notes": ["Sites are numbered by element in the order of the structure's list, and are given only where an element's atoms differ by 0.05 e or more.", "A Bader charge is not an oxidation state: in a salt it's usually smaller, and in an alloy it also counts how the atoms share the space.", "Our own script averages the atoms' charges, and gives any maximum of the density on a bond between two like atoms of a non-metal or metalloid to those atoms.", "The values leave out spin–orbit coupling.", "The remaining notes are on the crystal's structure and ground state.", "Few compounds of Pa have been made, so a missing competing phase is likelier than usual.", "DFT overbinds the Cl₃⁻ ion. In our test of the free ion, Cl⁻ and Cl₂ bind by 1.07 eV in CCSD(T), but by 1.50 in r²SCAN and 1.29 in HSE06. So a crystal that holds it can seem more stable than it is, by about that difference for each ion. In our tests on three salts of Br₃⁻ and I₃⁻, which are measured from the solid halogens, r²SCAN and HSE06 differed by under 0.1 eV, against 0.6 to 0.7 for those of F₃⁻.", "Where empty 5f levels set the gap, that in r²SCAN+rVV10 can be far narrower than a hybrid functional's, and we haven't tested it against measurement."], "caution": "The crystal's structure or ground state is in some doubt; see the notes after the results.", "values": {"mean_charges_e": {"Cs": 0.91, "Pa": 2.66, "Cl": -0.25}, "charges_of_unlike_sites_e": {"Cl1": -0.52, "Cl2": -0.55, "Cl3": -0.14, "Cl4": -0.02, "Cl5": 0.13, "Cl6": -0.56, "Cl7": -0.37, "Cl8": -0.35, "Cl9": 0.05, "Cl10": 0.12, "Cl11": -0.59, "Cl12": -0.58, "Cl13": -0.25, "Cl14": 0.04}, "mean_basin_volumes_Å3": {"Cs": 40.3, "Pa": 17.6, "Cl": 29.6}}, "structure": {"cell": {"a": 6.124, "b": 6.974, "c": 11.246, "alpha": 89.11, "beta": 94.71, "gamma": 86.38}, "sites": [["Cs", "1a", 0, 0, 0], ["Pa", "1a", 0.5919, 0.4499, 0.7343], ["Cl", "1a", 0.3818, 0.4209, 0.5349], ["Cl", "1a", -0.0814, 0.2445, 0.6771], ["Cl", "1a", 0.3552, 0.4046, 0.0765], ["Cl", "1a", 0.127, 0.3948, 0.2029], ["Cl", "1a", 0.1995, 1.057, 0.4222], ["Cl", "1a", 0.2815, 0.6717, 0.7978], ["Cl", "1a", 0.7828, 0.7532, 0.644], ["Cl", "1a", 0.5248, -0.0545, 0.1551], ["Cl", "1a", 0.4774, -0.0974, 0.5281], ["Cl", "1a", 0.6689, 0.6762, 0.2543], ["Cl", "1a", 0.4586, 0.1467, 0.825], ["Cl", "1a", 0.8019, 0.5147, -0.0661], ["Cl", "1a", 0.8177, 0.3988, 0.352], ["Cl", "1a", 0.9722, 0.8648, 0.3473]], "relaxed_in": "r²SCAN+rVV10", "starting_structure": "a calculated one from the Alexandria database"}, "ground_state": {"method": "r²SCAN+rVV10", "program": "our DFT code", "energy_above_hull_meV_per_atom": 89, "magnetic_order": "none"}, "notes_on_the_results": {"notes": ["The remaining notes are on the crystal's structure and ground state.", "The crystal's relaxation moved far from the starting structure.", "The crystal's strongest bonds, judged by their lengths, formed layers before its relaxation, and now form a three-dimensional network."]}, "run_times": {"this_property": ["Our DFT code, r²SCAN+rVV10 single point with Bader charges (16 atoms, 90 k-points): 2.1 min on 16 vCPUs (Intel Xeon)."]}}